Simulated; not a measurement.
{"material": "amorphous Si₆₃Al₃₂Ca₅ oxide", "family": "silicate glasses and oxynitrides", "design": {"base": "Si", "second": "Al", "second_percent": 32, "third": "Ca", "third_percent": 5, "fourth": null, "fourth_percent": 0, "nitrogen": 0}, "nominal_atomic_percent": {"Al": 11.47, "Ca": 1.79, "O": 64.16, "Si": 22.58}, "method": "One cell of this glass, which learned potentials quenched from the melt and DFT then relaxed. One cell's values scatter about the glass's. Springs kept the hot anions from pairing. So fast a quench leaves more disorder than a real glass has, and the composition may really crystallise or unmix. VASP then calculated the cells in r²SCAN+rVV10 at one k-point, without spin. A cell counts as relaxed if no force is over 0.15 eV/Å. A learned potential proposes how the ions follow a strain or a field, and directions in which it slides are pinned. That can leave one cell's modulus a fifth too high. The moduli are Voigt's averages, an upper bound. Neighbours are counted within 1.32 times the cation's usual distance to its three nearest anions, and their means are over the cations. The mean bond length averages each kind of bond's median. The formation energy is from the elements' crystals and molecules, whose runs had their own cutoff and k-meshes, with no correction. The electrons' responses are plain r²SCAN's. The spectrum is of independent electrons on a finer mesh, with the empty bands raised by HSE06's shift. Tauc's line is fitted where α is 30,000 to 200,000 per cm, and no gap is given where it ends well below the cells' lowest transitions. The index is at 633 nm, from ε∞ in a finite field, with that spectrum's dispersion.", "check_against_measurements": {"summary": "Against measurements on dense films and bulk glasses of oxides and oxynitrides, this method's mean error, and its root-mean-square error in a change, were: density 1% low and 5% (45 cases); Young's modulus 18% low and 21% (29 cases); index 1% high and 3% (34 cases); dielectric constant κ 3% low and 37% (76 cases); Tauc gap 13% low and 23% (31 cases, and 1 with no value). Over amorphous materials of all sorts, they were 1% high and 2% for 50 bond lengths, and 1% high and 13% for 53 coordination numbers. No formation energy or thermal conductivity was compared.", "properties": {"density": {"bar": "met", "least_change_taken_as_resolved": "12%"}, "Young's modulus": {"bar": "missed, with an error in a change of 21% (23% among films), against a bar of 11% and 64% for predicting no change", "least_change_taken_as_resolved": "26%"}, "refractive index": {"bar": "missed, with an error in a change of 4.1% among films, against a bar of 3.5% and 19% for predicting no change", "least_change_taken_as_resolved": "7%"}, "dielectric constant κ": {"bar": "missed, with an error in a change of 37% (45% among films), against a bar of 15% and 90% for predicting no change", "least_change_taken_as_resolved": "45%"}, "Tauc gap": {"bar": "missed, with an error in a change of 23%, against a bar of 9% and 39% for predicting no change", "least_change_taken_as_resolved": "26%"}, "mean bond length": {"bar": "missed, with an error in a change of 2.7% among films, against a bar of 2% and 22% for predicting no change", "least_change_taken_as_resolved": "4%"}, "mean coordination number": {"bar": "missed, with an error in a change of 13% (15% among films), against a bar of 10% and 69% for predicting no change", "least_change_taken_as_resolved": "17%"}}}, "atoms_in_the_cell": {"Al": 12, "Ca": 2, "O": 66, "Si": 23}, "density_g_per_cm3": 2.392, "youngs_modulus_gpa": 68.97, "mean_coordination": 4.054, "mean_bond_length_angstrom": 1.711, "formation_energy_ev_per_atom": -3.038, "bulk_modulus_gpa": 38.908, "shear_modulus_gpa": 28.629, "failures": [], "structure_from_the_learned_potential": {"cubic_cell_side_angstrom": 11.375, "positions_angstrom": {"Al": [[0.714, 7.19, 0.544], [8.532, 2.855, 6.634], [3.779, 4.057, 9.88], [8.529, 9.752, 5.582], [2.285, 10.648, 2.679], [9.428, 2.993, 9.247], [5.315, 2.895, 1.183], [0.7, 5.872, 3.712], [0.258, 3.838, 7.866], [4.471, 4.104, 7.147], [0.111, 2.177, 1.436], [7.014, 3.538, 2.977]], "Ca": [[10.853, 0.619, 7.142], [5.696, 0.558, 3.251]], "O": [[9.993, 1.292, 9.229], [11.256, 8.706, 0.474], [6.946, 3.784, 1.208], [4.365, 8.116, 9.699], [8.12, 2.249, 3.331], [10.788, 2.645, 3.214], [7.514, 10.946, 6.368], [5.015, 10.693, 5.756], [9.856, 10.405, 10.408], [10.248, 10.364, 5.592], [9.502, 1.862, 5.539], [2.095, 4.098, 10.109], [4.554, 3.726, 11.317], [2.668, 0.44, 6.391], [5.783, 9.961, 8.283], [2.054, 7.28, 8.937], [7.672, 6.713, 8.581], [9.884, 3.547, 7.501], [5.901, 7.598, 6.712], [0.262, 5.962, 10.791], [8.778, 9.437, 1.256], [5.249, 5.258, 5.946], [8.447, 8.429, 6.679], [1.103, 2.309, 7.487], [4.326, 7.455, 4.481], [6.978, 5.044, 3.806], [7.084, 3.443, 5.894], [5.219, 1.107, 1.02], [5.22, 3.343, 8.572], [11.077, 3.749, 9.542], [1.287, 2.095, 5.019], [7.466, 5.993, 11.114], [3.667, 5.127, 8.393], [2.399, 7.51, 0.154], [3.45, 3.02, 6.342], [7.814, 5.945, 6.145], [1.177, 5.231, 7.417], [1.598, 1.949, 2.368], [0.337, 3.682, 0.714], [6.083, 1.349, 10.028], [0.939, 10.853, 3.791], [2.78, 9.341, 5.405], [1.663, 7.125, 4.353], [5.705, 1.081, 7.455], [2.17, 11.009, 0.993], [1.529, 4.353, 3.703], [7.962, 9.462, 3.909], [8.582, 3.679, 10.568], [8.799, 7.22, 2.59], [5.259, 10.341, 10.864], [0.835, 0.352, 10.127], [7.8, 2.433, 8.253], [2.382, 9.708, 9.996], [3.249, 6.794, 6.675], [10.44, 9.085, 3.3], [3.446, 0.749, 10.358], [6.828, 8.47, 10.264], [10.474, 1.122, 0.557], [0.058, 6.447, 2.067], [9.253, 7.833, 10.488], [2.827, 8.981, 2.812], [3.545, 0.015, 3.807], [9.185, 4.926, 1.531], [10.349, 5.495, 3.995], [9.828, 0.272, 3.427], [5.447, 2.761, 2.945]], "Si": [[8.087, 4.624, 0.357], [6.856, 4.938, 5.371], [7.821, 7.22, 10.118], [5.535, 9.225, 9.727], [2.834, 8.193, 4.195], [2.782, 8.144, 10.124], [0.638, 4.425, 10.724], [6.043, 10.935, 7.001], [10.617, 0.453, 10.487], [4.966, 0.542, 10.905], [9.533, 1.777, 3.902], [2.192, 11.108, 10.781], [2.219, 2.014, 6.335], [1.108, 2.835, 3.613], [7.493, 7.243, 7.062], [6.247, 2.06, 8.605], [9.795, 9.095, 11.37], [3.43, 10.811, 5.339], [2.406, 6.132, 7.896], [9.864, 6.005, 2.544], [10.808, 10.471, 4.034], [4.661, 6.906, 5.944], [8.92, 8.824, 2.76]]}}, "structure_relaxed_by_dft": {"cubic_cell_side_angstrom": 11.35, "positions_angstrom": {"Al": [[0.723, 7.181, 0.552], [8.513, 2.834, 6.61], [3.767, 4.044, 9.842], [8.522, 9.727, 5.582], [2.288, 10.63, 2.663], [9.396, 2.99, 9.213], [5.266, 2.903, 1.201], [0.692, 5.863, 3.709], [0.255, 3.838, 7.848], [4.465, 4.099, 7.121], [0.104, 2.171, 1.436], [6.992, 3.53, 2.971]], "Ca": [[10.862, 0.596, 7.134], [5.677, 0.583, 3.267]], "O": [[9.965, 1.292, 9.195], [11.247, 8.702, 0.48], [6.907, 3.762, 1.205], [4.354, 8.096, 9.664], [8.082, 2.227, 3.317], [10.752, 2.64, 3.202], [7.509, 10.919, 6.365], [5.008, 10.665, 5.744], [9.83, 10.376, 10.371], [10.234, 10.351, 5.578], [9.479, 1.839, 5.519], [2.079, 4.083, 10.058], [4.517, 3.721, 11.294], [2.659, 0.44, 6.381], [5.776, 9.937, 8.268], [2.029, 7.277, 8.908], [7.673, 6.684, 8.575], [9.866, 3.536, 7.465], [5.918, 7.586, 6.693], [0.264, 5.958, 10.771], [8.766, 9.424, 1.255], [5.242, 5.254, 5.926], [8.468, 8.394, 6.669], [1.108, 2.31, 7.49], [4.332, 7.453, 4.463], [6.983, 5.039, 3.794], [7.053, 3.415, 5.876], [5.19, 1.116, 1.035], [5.197, 3.338, 8.56], [11.032, 3.755, 9.516], [1.256, 2.085, 5.021], [7.446, 5.972, 11.105], [3.655, 5.121, 8.365], [2.404, 7.496, 0.154], [3.446, 3.019, 6.305], [7.814, 5.902, 6.149], [1.171, 5.228, 7.377], [1.593, 1.943, 2.364], [0.331, 3.673, 0.711], [6.083, 1.346, 10.018], [0.949, 10.829, 3.781], [2.767, 9.319, 5.4], [1.662, 7.106, 4.355], [5.686, 1.085, 7.439], [2.168, 10.993, 0.979], [1.519, 4.346, 3.705], [7.951, 9.432, 3.914], [8.549, 3.654, 10.541], [8.776, 7.196, 2.562], [5.238, 10.318, 10.847], [0.827, 0.359, 10.087], [7.78, 2.442, 8.234], [2.371, 9.694, 9.956], [3.26, 6.811, 6.668], [10.425, 9.049, 3.297], [3.441, 0.762, 10.319], [6.82, 8.45, 10.249], [10.443, 1.116, 0.556], [0.056, 6.428, 2.064], [9.247, 7.801, 10.482], [2.819, 8.96, 2.799], [3.54, 0.021, 3.798], [9.156, 4.885, 1.538], [10.316, 5.486, 3.996], [9.812, 0.261, 3.397], [5.41, 2.78, 2.961]], "Si": [[8.055, 4.594, 0.361], [6.844, 4.919, 5.359], [7.808, 7.197, 10.111], [5.526, 9.204, 9.709], [2.831, 8.175, 4.185], [2.774, 8.131, 10.092], [0.632, 4.417, 10.694], [6.033, 10.911, 6.99], [10.584, 0.455, 10.454], [4.955, 0.548, 10.891], [9.501, 1.76, 3.883], [2.189, 11.095, 10.741], [2.212, 2.014, 6.325], [1.097, 2.827, 3.612], [7.505, 7.212, 7.055], [6.233, 2.057, 8.593], [9.781, 9.076, 11.347], [3.423, 10.787, 5.327], [2.397, 6.132, 7.867], [9.835, 5.977, 2.536], [10.793, 10.443, 4.02], [4.669, 6.905, 5.927], [8.902, 8.798, 2.756]]}}, "run_times": ["melt and quench on the learned potential PET-MAD-S 1.6 (with VASP's single points, to correct its pressure), 6 runs (98 to 103 atoms): 6,638 to 7,447 s each on 4 vCPUs (AMD EPYC).", "r²SCAN+rVV10 relaxation in VASP, 6 runs (98 to 103 atoms): 307 to 793 s each on 16 vCPUs (AMD EPYC, Intel Xeon).", "r²SCAN response to a field in VASP, 4 runs (98 to 103 atoms): 1,073 to 1,875 s each on 16 vCPUs (AMD EPYC).", "r²SCAN+rVV10 force constants in VASP, 4 runs (98 to 103 atoms): 464 to 799 s each on 16 vCPUs (AMD EPYC).", "r²SCAN+rVV10 elastic constants in VASP, 6 runs (98 to 103 atoms): 690 to 1,431 s each on 16 vCPUs (AMD EPYC, Intel Xeon).", "HSE06 levels in VASP, 4 runs (98 to 103 atoms): 157 to 206 s each on 16 vCPUs (AMD EPYC).", "r²SCAN optical spectrum in VASP, 4 runs (98 to 103 atoms): 373 to 742 s each on 16 vCPUs (AMD EPYC, Intel Xeon)."]}